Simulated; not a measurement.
{"formula": "Fe3N2", "space_group": "Pbcm", "property": "surface energy and work function", "of": {"face": "(0 1 0)", "termination": "Fe, with Fe2N at 1.02 Å, 2 N at 1.88 Å and Fe2N at 2.73 Å beneath it as cut"}, "method": {"name": "r²SCAN on a slab", "program": "dft", "known_error": "In our r²SCAN tests on four faces of Fe and Ni, work functions were 0.25 to 1.0 eV too low, and Fe's mean surface energy matched measurement; other magnets' are untested."}, "notes": ["The slab was started in the crystal's magnetic order, and no other was tried at the face.", "The surface stress is rough: in our test on one face of a metal, it went from 0.8 to 1.9 N/m with the mesh and the thickness.", "The moments are sizes, for each element's outermost atoms, however deep those lie. Each is within a sphere whose radius is about 0.4 of its atom's shortest bond, so a change in that bond at the face changes the value by that alone.", "The cut isn't flat, but goes round some atoms.", "The cut breaks 21.5 Fe–Fe (2.65 to 2.86 Å) and 16.2 Fe–N (1.87 to 2.24 Å) bonds per nm², for the two new faces together.", "The slab is bare and stoichiometric. A learned potential (PET-OMat) chose its cut and starting positions, from which r²SCAN relaxed it, with its middle held. A reconstruction may have been missed, and no other thickness was tried.", "The remaining notes are on the crystal's structure and ground state.", "r²SCAN can give a metal moments that are too large, or that the real one lacks, and can choose the wrong order."], "caution": "Some of these results are doubtful; see the notes after them.", "structure": {"cell": {"a": 3.086, "b": 5.709, "c": 12.033}, "sites": [["Fe", "4d", 0.2466, 0.0789, 0.25], ["Fe", "8e", 0.2198, 0.1035, 0.5809], ["N", "4c", 0.745, 0.25, 0], ["N", "4d", 0.2666, 0.4069, 0.25]], "relaxed_in": "r²SCAN", "starting_structure": "a calculated one from the Open Quantum Materials Database", "slab": {"atoms": 80, "thickness_A": 11.4, "surface_cell": {"a": 6.17, "b": 12.03, "gamma": 90.0}}}, "values": {"surface_energy_J_per_m2": null, "work_function_eV": 4.58, "tensile_surface_stress_averaged_over_directions_N_per_m": 1.8, "outer_atoms_move_out_from_slab_middle_A": {"Fe": {"least": -0.52, "greatest": -0.37}}, "moment_within_spheres_of_topmost_atoms_μB": {"Fe": 2.29}, "their_moment_within_spheres_in_the_crystal_μB": {"Fe": 2.61}}, "ground_state": {"method": "r²SCAN", "program": "dft", "energy_above_hull_meV_per_atom": 155, "magnetic_order": "antiferromagnetic"}, "notes_on_the_results": {"notes": ["Relaxed in a learned potential, the crystal would itself distort in this face's cell. That may have lowered the surface energy by up to 0.13 J/m², so it isn't given as a value. The slab's free planes may have distorted too, so its other values are less sure.", "Relaxing moves N atoms by up to 1.6 Å, so the values are of a face that has rearranged, and may no longer end as it was cut.", "Another cut of this face, which the learned potential puts about as low or lower, wasn't calculated to the end or failed a check.", "The remaining notes are on the crystal's structure and ground state.", "The crystal's relaxation began in space group Pnma with 20 atoms in the primitive cell, and didn't keep that symmetry."]}, "run_times": {"this_property": ["The learned potential PET-OMat, first guess at the structure, which DFT may not use (40 atoms): 13 s on 4 vCPUs (AMD EPYC).", "The learned potential PET-OMat, screening and relaxations of candidate slabs, 4 runs: from 5.8 min (at most 96 atoms, 1 face) to 12 min (at most 120 atoms, 2 faces) on 16 vCPUs (AMD EPYC), summing to 34 min.", "r²SCAN relaxation in a fixed cell (120 atoms, 18 k-points, spin-polarised, cell with vacuum, 18 steps): 21 min on 32 vCPUs (AMD EPYC).", "r²SCAN relaxation in a fixed cell, 3 runs (spin-polarised, cell with vacuum): from 12 min (40 atoms, 42 k-points, 11 steps) to 33 min (80 atoms, 18 k-points, 23 steps) on 16 vCPUs, summing to 59 min.", "r²SCAN single point (120 atoms, 36 k-points, spin-polarised, cell with vacuum): 13 min on 32 vCPUs (Intel Xeon).", "r²SCAN single point, 6 runs (spin-polarised): from 1.7 min (40 atoms, 540 k-points) to 6.8 min (80 atoms, 45 k-points, cell with vacuum) on 16 vCPUs (AMD EPYC), summing to 21 min.", "Together these used 48 vCPU-hours.", "These runs were for 4 cuts of its faces together."]}}